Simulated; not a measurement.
{"what": "The passage of one In atom through monolayer 1H-MoS₂ with a 21.8° tilt boundary of pentagons and heptagons, with Mo–Mo bonds.", "series": ["Metals through monolayer 1H-MoS₂ with a 21.8° tilt boundary of pentagons and heptagons, with Mo–Mo bonds (the metal changes)", "In through openings in monolayer 1H-MoS₂ (the opening changes)"], "method": "Plane-wave PAW DFT in our DFT code, with a smooth cutoff about 450 eV, Gaussian smearing of 0.01 eV, a dipole correction and a search for lower electronic states at each minimum and top. Structures, and every value that names no other method, are from r²SCAN+rVV10 on Γ alone, at its own lattice constant. The values of HSE06+rVV10, rev-vdW-DF2, RPBE are single points at those structures, and not their own minima or saddles. HSE06's rVV10 has our DFT code's own fitted damping. RPBE has no dispersion. Each value under energies includes the change that r²SCAN+rVV10 gave on a Γ-centred 3×3 k-mesh. The periodic cell is neutral, with one guest, and the sheet free-standing, with no substrate, metal film or field. Energies are static, with no zero-point or thermal terms, and with collinear spin and no spin–orbit coupling.", "search": "The learned potential PET-MAD-S 1.6 proposed the structures: it dropped the atom on up to ten spots of each face (or of one, where they're alike) and put it at 16 random places in the sheet, all within 2.6 Å of the defect's middle, and relaxed 5 ways through, of which 1 had its minima relaxed in DFT. The minima and tops given here were then relaxed in r²SCAN+rVV10, with every atom free and the cell fixed, the tops by a climbing elastic band. The atom was also dropped into the widest channel in r²SCAN+rVV10 itself. The path is the lowest over all those hops, which may be joined through copies by symmetry. Hops that looked far lower than the highest weren't climbed. No path was tried on which the atom stays behind in place of one of the sheet's, so a lower route may exist.", "lab_check": "The barriers are unchecked, as we found no measured one for a metal's passage through a known opening. Against related measurements, mostly on supported sheets or bulk crystals, r²SCAN+rVV10 missed two of our marks. Taking a top under the free atom's energy plus 0.3 eV as passable, it gave 4 of 5 reported outcomes (3 of them inferred with DFT's help), but not the only one that was blocked, Au at bilayer silica. For K on graphene it gave a binding 46% (0.46 eV) stronger, and a height just over 7% lower, than those on graphite, against marks of 25% and 7%. It met our marks on 6 bond lengths in graphene's holes (1.2% off on average; 4 are EXAFS fits of N-doped carbon powders) and on adatoms' sites and magnetism (5 of 6 right, but not Co's site).", "known_errors": "The search can miss a lower path or minimum. A second one, with other random starts and twice the effort, moved 5 of 58 random cases' barriers by over 0.1 eV: one down by 0.4 eV (53%), and four up by 8 to 14%. Another learned potential led DFT to a barrier over 0.1 eV lower in 2 of 27 (by 4 to 5%), and to such a deeper minimum in 1 of 28 (by 7% of its binding). Cells about twice as large moved 10 barriers by 0.05 eV on average (1.5% of their mean, but 45% of the smallest), and their binding energies by up to 7%, though the cases that depend most on the k-mesh weren't among them. In 4 cases VASP, on the same structures, differed by up to 0.02 eV in the barrier (at most 8%) and up to 0.13 eV in the binding energy (29% of that one).", "definitions": "A minimum counts if the guest has pulled none of the sheet's atoms from its place and lies within 3.4 Å of the defect's axis, or else only where no other was found. A landing is the lowest such one that an atom dropped from that side relaxed into, which can lie within the sheet, or at which the proposed paths stopped at over 2.1 Å from the middle on that side, if the way from there has the same top. A barrier is the path's top over that landing, so it leaves out the energy to get away again afterwards. The binding energy is the free atom's and the empty sheet's, less that of the deepest minimum that counts, which needn't lie on the path. A height is over the sheet's middle plane, as that lies about the atom. The solid metal is tetragonal In.", "empty_sheet": {"cell": "Mo40S80", "unstrained_lattice_constant_A": 3.172, "faces_are_alike": true, "widest_straight_channel_radius_to_the_nuclei_A": 2.07, "cell_moment_muB": {"r²SCAN+rVV10": 0.0, "HSE06+rVV10": 0.0, "rev-vdW-DF2": 0.0, "RPBE": 0.0}, "highest_filled_and_lowest_empty_level_from_the_upper_vacuum_eV": {"r²SCAN+rVV10": [-5.43, -5.31], "HSE06+rVV10": [-5.77, -5.17]}, "about": "The cell holds two opposed boundaries, 10.5 Å apart, and its sides were relaxed before the guest came. The second has the other element's like bonds, and the levels can be its."}, "free_atom_moment_muB": {"r²SCAN+rVV10": 1.0, "HSE06+rVV10": 1.0, "rev-vdW-DF2": 1.0, "RPBE": 1.0}, "energies": {"barrier_from_above_eV": {"r²SCAN+rVV10": 3.07, "HSE06+rVV10": 2.68, "rev-vdW-DF2": 3.24, "RPBE": 3.6}, "binding_energy_eV": {"r²SCAN+rVV10": 2.87, "HSE06+rVV10": 3.09, "rev-vdW-DF2": 2.67, "RPBE": 2.0}, "top_over_the_free_atom_eV": {"r²SCAN+rVV10": 0.2, "HSE06+rVV10": -0.41, "rev-vdW-DF2": 0.57, "RPBE": 1.6}, "deepest_minimum_over_the_solid_metal_eV": {"r²SCAN+rVV10": -0.23}, "top_over_the_solid_metal_eV": {"r²SCAN+rVV10": 2.84}, "deepest_minimum_over_an_adatom_on_the_perfect_sheet_eV": {"r²SCAN+rVV10": -1.47, "HSE06+rVV10": -1.6, "rev-vdW-DF2": -1.4, "RPBE": -1.33}, "top_over_an_adatom_on_the_perfect_sheet_eV": {"r²SCAN+rVV10": 1.6, "HSE06+rVV10": 1.07, "rev-vdW-DF2": 1.84, "RPBE": 2.27}}, "agreement": {"barrier_from_above": "The 4 functionals span 0.92 eV (30% of r²SCAN+rVV10's value), and agree on the sign.", "binding_energy": "The 4 functionals span 1.09 eV (38% of r²SCAN+rVV10's value), and agree on the sign.", "top_over_the_free_atom": "The 4 functionals span 2.01 eV (1005% of r²SCAN+rVV10's value), and differ in sign."}, "rates": {"about": "log₁₀ of the passages a second of an atom at the upper landing, by Arrhenius's law with an assumed, and not calculated, attempt frequency of 10¹³ per second. It leaves out getting away on the far side, and the atom's leaving by easier ways.", "at_100_C": {"r²SCAN+rVV10": -28.5, "HSE06+rVV10": -23.2, "rev-vdW-DF2": -30.8, "RPBE": -35.6, "spread_in_decades": 12.4}, "at_400_C": {"r²SCAN+rVV10": -10.0, "HSE06+rVV10": -7.1, "rev-vdW-DF2": -11.3, "RPBE": -14.0, "spread_in_decades": 6.9}}, "landing_from_above": {"height_A": 3.14, "nearest_neighbours_A": {"S": [2.95, 2.95, 3.14, 3.14], "Mo": [3.38, 3.39]}, "guest_hirshfeld_moment_muB": 0.0, "guest_bader_charge_e": 0.66, "largest_move_of_a_sheet_atom_A": 0.1, "cell_moment_muB": {"r²SCAN+rVV10": 1.0, "HSE06+rVV10": 1.0, "rev-vdW-DF2": 2.06, "RPBE": 2.6}, "highest_filled_and_lowest_empty_level_from_the_upper_vacuum_eV": {"r²SCAN+rVV10": [-5.39, -5.31], "HSE06+rVV10": [-5.69, -5.25]}}, "top_of_the_path": {"height_A": 0.0, "nearest_neighbours_A": {"S": [2.47, 2.47], "Mo": [2.51, 2.51, 2.55, 2.55]}, "guest_hirshfeld_moment_muB": 0.0, "guest_bader_charge_e": 0.57, "largest_move_of_a_sheet_atom_A": 0.41, "cell_moment_muB": {"r²SCAN+rVV10": 1.0, "HSE06+rVV10": 1.0, "rev-vdW-DF2": 1.0, "RPBE": 1.0}, "highest_filled_and_lowest_empty_level_from_the_upper_vacuum_eV": {"r²SCAN+rVV10": [-5.52, -5.27], "HSE06+rVV10": [-5.9, -5.16]}, "energy_of_bending_the_sheet_alone_eV": 2.6}, "path": {"about": "From above to below, in r²SCAN+rVV10, without the finer mesh. Energies count from the landing from above, and the images' include the smearing's entropy.", "steps": [{"minimum_eV": 0.0, "height_A": 3.14, "nearest_neighbours_A": {"S": [2.95, 2.95, 3.14, 3.14], "Mo": [3.38, 3.39]}}, {"hop": "climbed", "top_eV": 3.06, "images_height_A": [3.14, 2.64, 1.68, 0.89, 0.0, -0.89, -1.69, -2.65, -3.14], "images_eV": [0.0, 0.36, 1.47, 2.3, 3.06, 2.3, 1.47, 0.36, 0.0], "images_cell_moment_muB": [1.0, 1.0, 1.0, 1.0, 1.0, 1.0, 1.0, 1.0, 1.0]}, {"minimum_eV": 0.0, "height_A": -3.14, "nearest_neighbours_A": {"S": [2.95, 2.95, 3.14, 3.14], "Mo": [3.38, 3.39]}}], "crosses_this_far_from_the_axis_A": 0.1}, "structures": {"about": "Cartesian positions in Å, from r²SCAN+rVV10, of the guest and of 24 of the sheet's atoms about its way.", "cell": [[16.932, 0.0, 0.0], [0.0, 20.971, 0.0], [0.0, 0.0, 17.0]], "empty": ["Mo 1.95 1.17 0.00", "S 0.56 2.29 1.57", "S 0.56 2.29 -1.57", "S -2.35 -3.32 1.53", "S -2.35 -3.32 -1.53", "S -4.81 -1.44 -1.61", "Mo -1.20 -1.83 0.00", "S -4.81 1.44 -1.61", "Mo -1.20 1.83 0.00", "S -2.35 3.32 1.53", "S -2.35 3.32 -1.53", "Mo -3.78 0.00 0.00", "S -1.87 0.00 1.51", "S -1.87 0.00 -1.51", "Mo 1.17 4.10 0.00", "S 3.65 1.44 1.61", "S 3.65 1.44 -1.61", "Mo 1.17 -4.10 0.00", "Mo 1.95 -1.17 0.00", "S 0.56 -2.29 1.58", "S 0.56 -2.29 -1.57", "S 3.65 -1.44 1.61", "S 3.65 -1.44 -1.61", "Mo 4.69 0.00 0.00"], "landing_from_above": ["In 1.32 0.00 3.17", "Mo 1.88 1.18 0.06", "S 0.52 2.37 1.61", "S 0.55 2.31 -1.55", "S -2.38 -3.37 1.55", "S -2.37 -3.35 -1.53", "S -4.79 -1.44 -1.59", "Mo -1.21 -1.89 0.02", "S -4.80 1.44 -1.59", "Mo -1.21 1.90 0.02", "S -2.38 3.37 1.55", "S -2.37 3.35 -1.53", "Mo -3.76 0.00 0.02", "S -1.81 0.00 1.51", "S -1.82 0.00 -1.46", "Mo 1.16 4.12 0.01", "S 3.64 1.46 1.65", "S 3.60 1.43 -1.56", "Mo 1.16 -4.12 0.01", "Mo 1.88 -1.19 0.05", "S 0.52 -2.37 1.61", "S 0.55 -2.31 -1.55", "S 3.64 -1.47 1.64", "S 3.61 -1.43 -1.56", "Mo 4.66 0.00 0.05"], "top_of_the_path": ["In -0.11 0.00 0.00", "Mo 2.05 1.30 0.00", "S 0.54 2.49 1.56", "S 0.54 2.49 -1.56", "S -2.45 -3.53 1.61", "S -2.45 -3.53 -1.61", "S -4.84 -1.46 -1.60", "Mo -1.38 -2.20 0.00", "S -4.84 1.46 -1.60", "Mo -1.38 2.20 0.00", "S -2.45 3.53 1.61", "S -2.45 3.53 -1.61", "Mo -3.84 0.00 0.00", "S -2.01 0.00 1.58", "S -2.01 0.00 -1.58", "Mo 1.18 4.20 0.00", "S 3.70 1.47 1.62", "S 3.70 1.47 -1.62", "Mo 1.18 -4.20 0.00", "Mo 2.05 -1.30 0.00", "S 0.54 -2.49 1.56", "S 0.54 -2.49 -1.56", "S 3.70 -1.47 1.62", "S 3.70 -1.47 -1.62", "Mo 4.70 0.00 0.00"]}, "run_times": ["relaxation with r²SCAN+rVV10 in our DFT code (3 atoms): 6 s on 8 vCPUs (AMD EPYC).", "starting structures, relaxed by the learned potential PET-MAD-S 1.6 (120 atoms): 82 s on 4 vCPUs (AMD EPYC).", "relaxation with r²SCAN+rVV10 in our DFT code (120 atoms): 46 s on 16 vCPUs (AMD EPYC).", "r²SCAN+rVV10 relaxations in our DFT code, with searches for lower electronic states, 6 runs (120 to 121 atoms): 256 to 1,151 s each on 16 vCPUs (AMD EPYC).", "a search for resting places and paths, by the learned potential PET-MAD-S 1.6 (121 atoms): 1,444 s on 8 vCPUs (AMD EPYC).", "r²SCAN+rVV10 climbing elastic band in our DFT code, with a search for lower electronic states at its top (121 atoms): 2,565 s on 16 vCPUs (AMD EPYC).", "single points in our DFT code, with searches for lower electronic states, by r²SCAN+rVV10, rev-vdW-DF2, RPBE, 4 runs (1 to 121 atoms): 237 to 1,892 s each on 16 vCPUs (AMD EPYC).", "HSE06+rVV10 single point in our DFT code, started from r²SCAN+rVV10's, with searches for lower electronic states, 3 runs (120 to 121 atoms): 110 to 126 s each on one H200.", "single points in our DFT code, with searches for lower electronic states, by r²SCAN+rVV10 (120 atoms): 678 s on 16 vCPUs (AMD EPYC).", "HSE06+rVV10 single point in our DFT code, started from r²SCAN+rVV10's, with searches for lower electronic states (1 atoms): 30 s on one H100.", "r²SCAN+rVV10 relaxation of the solid metal in our DFT code (1 atoms): 17 s on 8 vCPUs (AMD EPYC)."]}